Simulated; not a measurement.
{"formula": "KLiBeF4", "space_group": "P6_3", "property": "Seebeck coefficient against doping and temperature", "of": {"carriers": "holes"}, "method": {"name": "Boltzmann equation at a constant relaxation time, on r²SCAN's bands with spin–orbit coupling", "program": "The DFT code and BoltzTraP2 26.3.1", "known_error": "In our only tests with gaps over 1 eV in r²SCAN, on three oxides and TiCoSb, whose gaps reach 2.2 eV, it fell short of all 14 measured coefficients, typically by a third. Our checks add no k-points between the lines that a note describes, so a value can occasionally be off by several times what they show, above all where many bands cross near an edge, as in a supercell."}, "notes": ["Each mass is that of one parabolic band with as many holes and the same conductivity or Seebeck coefficient.", "The values without an axis are for grains of all orientations side by side.", "While one sign of carrier conducts, the coefficient depends on how the relaxation time changes with energy, and not on its length. The second set of values has scattering in proportion to the density of states, which in doped crystals missed measurements by more, nearly always falling short, and sometimes had the wrong sign.", "Doping only moves the Fermi level in the static crystal's bands, which is crude at 10²¹ per cm³. Phonon drag and polarons are left out, and whether the crystal can be so doped or so heated isn't calculated.", "The remaining notes are on the crystal's structure and ground state.", "The gap of a halide in r²SCAN is typically 25 to 35% too narrow, by our tests."], "caution": "Some of these results are doubtful; see the notes after them.", "structure": {"cell": {"a": 5.016, "c": 8.602}, "sites": [["K", "2a", 0, 0, 0], ["Li", "2b", "1/3", "2/3", 0.1949], ["Be", "2b", "1/3", "2/3", 0.8028], ["F", "2b", "1/3", "2/3", 0.9832], ["F", "6c", 0.0395, 0.6654, 0.7472]], "relaxed_in": "r²SCAN", "starting_structure": "a calculated one from the Materials Project"}, "values": {"net_doping_per_cm3": [1e+18, 1e+19, 1e+20, 1e+21], "seebeck_coefficient_microvolt_per_K": {"300 K": [824, 626, 428, 231], "600 K": [870, 671, 473, 274], "900 K": [899, 701, 502, 304]}, "seebeck_coefficient_with_scattering_by_density_of_states_microvolt_per_K": {"300 K": [763, 564, 368, 191], "600 K": [851, 652, 454, 258], "900 K": [886, 688, 489, 291]}, "seebeck_coefficient_by_axis_microvolt_per_K": {"a": {"300 K": [807, 608, 411, 217], "600 K": [868, 670, 472, 273], "900 K": [914, 716, 517, 320]}, "c": {"300 K": [830, 632, 434, 236], "600 K": [870, 672, 473, null], "900 K": [null, null, null, null]}}, "conductivity_over_relaxation_time_1e18_per_ohm_m_s": {"300 K": [0.0025, 0.025, 0.25, 2.3], "600 K": [0.0016, 0.016, 0.16, 1.5], "900 K": [0.0011, 0.011, 0.11, 1.1]}, "conductivity_over_relaxation_time_by_axis_1e18_per_ohm_m_s": {"a": {"300 K": [0.001, 0.01, 0.099, 0.9], "600 K": [0.00059, 0.0059, 0.059, 0.56], "900 K": [0.00044, 0.0044, 0.044, 0.42]}, "c": {"300 K": [0.0054, 0.054, 0.54, 5.2], "600 K": [0.0036, 0.036, 0.36, null], "900 K": [null, null, null, null]}}, "fermi_level_below_the_valence_band_top_eV": {"300 K": [-0.18, -0.13, -0.07, 0.0], "600 K": [-0.43, -0.31, -0.19, -0.07], "900 K": [-0.69, -0.51, -0.33, -0.15]}, "conductivity_mass_in_electron_masses": {"300 K": [11, 11, 11, 12], "600 K": [18, 18, 18, 18], "900 K": [25, 25, 25, 25]}, "seebeck_mass_in_electron_masses": {"300 K": [13, 13, 13, 13], "600 K": [9.2, 9.2, 9.2, 8.9], "900 K": [7.7, 7.7, 7.7, 7.5]}, "highest_power_factor_over_relaxation_time_1e10_W_per_m_K2_s": {"300 K": 12, "600 K": 11, "900 K": 10}, "doping_at_that_power_factor_per_cm3": {"300 K": 1e+21, "600 K": 1e+21, "900 K": 1e+21}, "seebeck_coefficient_at_that_power_factor_microvolt_per_K": {"300 K": 231, "600 K": 274, "900 K": 304}, "gap_of_these_bands_eV": 7.8}, "ground_state": {"method": "r²SCAN", "program": "dft", "energy_above_hull_meV_per_atom": 0, "magnetic_order": "none"}, "notes_on_the_results": {"notes": ["The holes are so heavy that they may hop rather than move in bands, which the calculation assumes.", "The bands have a gap of 7.80 eV, against a gap of 7.81 eV without spin–orbit coupling.", "Within 0.3 eV of their top, the valence bands have maxima at A (one valley, in one spin–orbit branch), at A (one valley, 0.02 eV lower), at M (one valley, in one spin–orbit branch, 0.03 eV lower), at A (one valley, in one spin–orbit branch, 0.04 eV lower) and further off at other points. Valleys with a barrier of under 15 meV between them count as one. Where the coupling parts the spins, a valley that is named for a point may lie beside it. Where two bands cross, the interpolation can make the crossing look like a valley.", "The sums count the calculated bands' states within 1.2 eV of the band edges, with BoltzTraP2's limit on the Fermi function's argument (fd._FD_XMAX) set to 60. For the second set, our script finds the mean squared velocity at each energy in bins of 0.005 meV, on up to eight randomly shifted k-meshes.", "BoltzTraP2 interpolated the bands from 187 k-points that symmetry leaves distinct, and misses further points near the edges by about 1 meV. The crystal's lattice planes lie up to 8.6 Å apart, so each k-point near a band edge was put on a line of 20 across the zone, at right angles to those planes. As a check, the sums were repeated with lines of half as many, and with a Fourier series that is smoother from one line to the next, each time with other random shifts. That changes the given tables of Seebeck coefficients and conductivities by 5% or less, with a coefficient's size taken as at least 86 μV/K and at most 500. Any that it changes by over 5%, or doesn't give, is null, as is an axis's coefficient wherever its conductivity is. So is any mass or power factor that rests on one, or itself changes by over 10%, or whose best doping isn't settled.", "The highest power factor is sought among the dopings of 10¹⁷ to 10²¹ per cm³ that give the coefficient the carriers' own sign, and leave the Fermi level within 0.5 eV of the gap. At 300, 600 and 900 K it is still rising at one of those limits."]}, "run_times": {"this_property": ["r²SCAN+SOC single point with band energies, 2 runs (14 atoms, 75 k-points): 26 s (bands at 36 k-points) and 29 s (bands at 43 k-points) on 16 vCPUs (Intel Xeon).", "r²SCAN+SOC single point with band energies (14 atoms, 75 k-points, bands at 142 k-points): 2.3 min on 4 vCPUs (Intel Xeon).", "BoltzTraP2, band interpolation and Boltzmann transport, 3 runs (14 atoms, 32 bands): from 1.8 min (187 irreducible k-points) to 2.1 min (102 irreducible k-points) on 4 vCPUs (Intel Xeon), summing to 5.9 min.", "BoltzTraP2, band interpolation and search for valleys (14 atoms, 32 bands, 51 irreducible k-points): 2 s on 4 vCPUs (AMD EPYC).", "Together these used 48 vCPU-minutes."]}}